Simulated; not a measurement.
{"formula": "Cs3V2Cl9", "space_group": "P6_3/mmc", "property": "altermagnetism and spin splitting", "method": {"name": "r²SCAN+U+rVV10 (U = 1 eV on V)", "program": "dft", "known_error": "Its classing of a given order agreed with a second analysis for all 137 antiferromagnets in our tests, and r²SCAN overstated the largest splitting by 40% in the one metal that we set against photoemission (Yang et al., arXiv:2405.12575)."}, "notes": ["These values belong to the calculated collinear order, which may well not be the real one, and another order would have others.", "The splittings leave out spin–orbit coupling, and are between each band and the same band of the other spin at its k-point. Bands are paired in order of energy, which understates a splitting where they cross.", "A mean splitting is over a k-mesh with points where symmetry allows no splitting, which in our tests made it typically 5% too low, and can hide most of a small one.", "The remaining notes are on the crystal's structure and ground state.", "In our tests on five chlorides and bromides, the gap in r²SCAN with a U was up to 1.5 eV too narrow.", "r²SCAN+U+rVV10 can choose the wrong magnetic order, or give one to a crystal that really has none."], "caution": "The crystal's structure or ground state is in some doubt; see the notes after the results.", "values": {"is_altermagnet": true, "largest_spin_moment_within_a_sphere_μB": 1.71, "wave_type": "g", "mean_splitting_in_the_top_1_eV_of_filled_states_eV": 0.0, "mean_splitting_in_the_bottom_1_eV_of_empty_states_eV": 0.0, "largest_splitting_in_those_filled_states_eV": 0.001, "is_clearly_below_other_sorts_of_order": false, "best_other_order_less_best_altermagnet_meV_per_magnetic_atom": -0.1}, "structure": {"cell": {"a": 7.19, "c": 17.747}, "sites": [["Cs", "2b", 0, 0, 0.25], ["Cs", "4f", "1/3", "2/3", 0.0799], ["V", "4f", "1/3", "2/3", 0.6569], ["Cl", "6h", 0.5152, 0.0304, 0.25], ["Cl", "12k", 0.1748, 0.3496, 0.5899]], "relaxed_in": "r²SCAN+U+rVV10 (U = 1 eV on V)", "starting_structure": "a calculated one from the Materials Project"}, "ground_state": {"method": "r²SCAN+U+rVV10", "program": "dft", "energy_above_hull_meV_per_atom": 0, "magnetic_order": "antiferromagnetic", "kind_of_order_is_decided_in_this_method": false}, "notes_on_the_results": {"notes": ["In the calculated order, spins are opposed in all of the V–V pairs at 3.30 Å. The real crystal's pattern can be another.", "It is an altermagnet, of g-wave type. No translation or inversion takes one spin's atoms to the other's, but a sixfold screw rotation does. So the two spins' bands are split, with a sign that changes across four surfaces through Γ. Of the orders that were searched, the best that isn't an altermagnet lies within 0.5 meV per V of it, which is too close to rank. That compares the best order of each sort on the structure and k-points of the search's rougher runs, and so leaves out what each gains by relaxing. An order that alternates from cell to cell is no altermagnet. For each of the 3 distinct ways to double the cell, the one that is most like this order was also run, with no atom moved from this order's own relaxed structure. The lowest of those, which alternates across the (100) planes, lies within 0.5 meV per V of it, which is too close to rank. The energy that is given for the best other order counts the lowest of the doubled cells too.", "The remaining notes are on the crystal's structure and ground state.", "The magnetic order is undecided, since the lowest states are too close to rank with confidence.", "The gap depends on the order: in r²SCAN+U+rVV10 and on the same k-points, another state, with a net moment of 4.0 μB per formula unit, has a gap that is 0.28 eV narrower."]}, "run_times": {"this_property": ["r²SCAN+U+rVV10 single point, 4 runs (spin-polarised): from 15 s (28 atoms, 32 k-points) to 46 s (56 atoms, 16 k-points) on 16 vCPUs (AMD EPYC), summing to 2.0 min."]}}